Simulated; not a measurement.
{"formula": "BaTiOF4", "space_group": "Pbcm", "property": "core-level binding energy in X-ray photoemission", "of": {"line": "F 1s"}, "method": {"name": "HSE06 without the valence electrons' spin–orbit coupling, with a core electron taken out of one atom in a supercell of 112 atoms, and the valence electrons relaxed (ΔSCF)", "program": "dft", "known_error": "In our tests without moments, this calculation in HSE06 missed 25 measured lines of B to Ti by 0.45 eV on average, mostly on the low side."}, "notes": ["The hole leaves the supercell charged. The DFT code adds 0.57 eV for its periodic images, with the electrons' permittivity of 2.7 to 3.4 that it gives in r²SCAN.", "Counted from the valence band's top, an energy tells as much of that top as of the atom's charge, and a spectrum that is counted from the Fermi level would lie higher.", "The sites of F are numbered as the structure lists them, and a value without a site is the mean over its atoms.", "The energies are the calculation's own, with no measured line to set their scale. In the supercell, the DFT code's search for a lower state of the electrons was off. Satellites, vibrations and surfaces are left out.", "The remaining notes are on the crystal's structure and ground state.", "In a wide-gap oxide of Ti, V, Nb, Ta, Mo or W, the gap in r²SCAN is typically 0 to 15% below the measured edge of absorption, by our tests."], "values": {"binding_energy_from_the_valence_band_top_eV": 680.01, "binding_energy_from_the_valence_band_top_by_site_eV": {"F1": 680.08, "F2": 680.13, "F3": 679.91}, "counted_from": "the valence band's top"}, "structure": {"cell": {"a": 5.152, "b": 13.741, "c": 5.532}, "sites": [["Ba", "4d", 0.2415, 0.0932, 0.25], ["Ti", "4d", 0.186, 0.8232, 0.25], ["O", "4c", 0.9533, 0.25, 0], ["F", "4d", 0.1023, 0.4134, 0.25], ["F", "4d", 0.4905, 0.2647, 0.25], ["F", "8e", 0.3188, 0.5816, 0.5126]], "relaxed_in": "r²SCAN", "starting_structure": "a measured one from the Crystallography Open Database"}, "ground_state": {"method": "r²SCAN", "program": "dft", "energy_above_hull_meV_per_atom": 0, "magnetic_order": "none"}, "notes_on_the_results": {"notes": ["The same calculation in plain r²SCAN gives a mean of 681.64 eV. Part of that difference is the core's own, and alike in all of the element's crystals."]}, "run_times": {"this_property": ["HSE06 single point (28 atoms, 16 k-points): 28 s on 16 vCPUs (AMD EPYC).", "r²SCAN DFPT permittivity and Born charges with their ground state (28 atoms, 24 k-points, further k-points of its own for the field's response): 29 s on 16 vCPUs (AMD EPYC).", "pydefect, image-charge correction: 2 s on 4 vCPUs (AMD EPYC).", "HSE06 ΔSCF core-level binding energy from a ground state and a spin-polarised core-hole run, 3 runs (112 atoms, 4 k-points): 39 to 52 min each on 32 vCPUs (Intel Xeon), summing to 2.3 h.", "r²SCAN single point (28 atoms, 16 k-points): 11 s on 4 vCPUs (AMD EPYC).", "r²SCAN ΔSCF core-level binding energy from a ground state and a spin-polarised core-hole run, 3 runs (112 atoms, 4 k-points): 2.3 to 2.8 min each on 16 vCPUs (AMD EPYC), summing to 7.4 min.", "Together these used 76 vCPU-hours."]}}